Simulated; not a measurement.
{"film": "amorphous InGaZnO₄", "defect": "an oxygen vacancy", "method": "Plane-wave PAW DFT in VASP 6.6.1, with the potentials In_d, Ga_d_GW, Zn, O and H, at 450 eV, in a periodic amorphous cell of about 72 metal atoms, made self-consistent at the one k-point (¼, ¼, ¼). Each run begins with a rough one in PBEsol, which in a charged cell gives a BRMIX warning, as it starts from neutral atoms. Every run is a single point at a structure that r²SCAN relaxed in our DFT code, in a cell that a learned potential had quenched. A defect's structure is a minimum from a search about one site. It needn't be the lowest there, nor its charge the stable one. The cell has one defect for about 100 O, and a uniform background cancels any charge. Its O are matched to the perfect film's by the least movement, which also names any vacant site, and a distance from the defect is from the nearest of that site and its H. The O K edge is the absorption of X-rays by one O's 1s electron, in the dipole approximation, as the mean of three polarisations. The cell is made self-consistent, without spin, with a whole 1s electron or half of one taken from that O and from the cell, in the meta-GGA r²SCAN or LAK. With that density held, the empty levels are found at four special k-points. A line's energy is its level, plus the cost in total energy of the whole hole in the same functional, plus one constant for each method, which puts crystalline ZnO's highest peak at 537.6 eV, the median of seven published spectra, which span 1.1 eV. Lines are Gaussians, 1 eV wide at half height, and there are no vibrations or excitations of a second electron. Everything is for 528 to 548 eV. The edge is where the cross-section first reaches 0.25 Mb, the mean energy is weighted by it, and a peak is a maximum that stands out by 3% of the highest. An initial-state shift is the depth of r²SCAN's 1s level with no hole, less the mean in the perfect cell. For that, the levels of the half of the atoms that lie furthest from the defect are aligned with the perfect cell's. The O is the hydroxyl's, or at a vacancy the one within 4 Å whose level the vacancy changes most, up or down. It's compared with the O at the same site of the perfect film. A film's spectrum would be the mean over all its O. The initial-state shifts aren't corrected for the charged defect's periodic images or background. In, Ga and Zn count as bonded to O within 2.65, 2.35 and 2.5 Å, and to H within 2.45, 2.2 and 2.25, and H to O within 1.3.", "film's_making": "The film is modelled by 8 cubic, periodic and stoichiometric cells of 168 atoms, with no surface and no hydrogen of their own. A learned potential cooled each from a melt, at 10 K/ps from 1,900 to 700 K, at no pressure. r²SCAN relaxed the cells to zero pressure, though a cube keeps a shear stress of about 1 GPa, and aged them: it put a vacancy (neutral, and +2) or a proton at each O, or a hydride beside each metal atom, relaxed, undid that and relaxed again, and kept any form that was over 0.04 eV lower with no O–O or metal–metal bond. A wider search can still find lower ones. A sputtered or ALD film isn't made so, and its structure may differ.", "known_errors": "At three sites in r²SCAN with a whole hole, a 3×3×3 mesh in place of the four k-points changed the cross-section by 1% on average, and moved the edge and peaks by at most 0.1 eV, though a faint peak can come or go. No larger cell was tried, and no second code has repeated a spectrum.", "lab_check": "Six measured peaks of crystalline β-Ga₂O₃, In₂O₃ and Mg(OH)₂ were compared with our nearest ones. On the scale that we had fixed beforehand, from the highest peaks of ZnO and MgO, r²SCAN's with a whole hole were 1.0 eV off on average, or 30% of the peaks' spacing, which misses our bar of 15%. That matched different peaks of MgO, so after seeing the spectra we set the scale here on ZnO alone. On it the miss is 0.5 eV (15%) with a whole hole in either functional, which is no fresh test. Half a hole does as well on the oxides, but gives no separate first peak in the hydroxide. The heights weren't checked, and we found no measured spectrum of a film like these or of a defect.", "series": "O K edges: oxygen vacancies in amorphous InGaZnO₄", "cell": {"name": "cell 3, site 110", "atoms_with_no_defect": "In24 Ga24 Zn24 O96", "side_Å": 12.92, "film's_density_g/cm³": 5.84}, "charge": "+2", "metals_about_the_vacant_site_in_the_perfect_film": "In2Zn", "atoms_within_4_Å_of_the_defect_or_described_below,_by_their_numbers_in_this_cell,_xyz_in_Å": "the vacant site: 0.00 0.00 0.00; O 142: -0.21 -1.43 0.67; In 4: -0.79 -1.20 -1.24; O 166: -0.59 1.27 -1.47; In 6: -0.81 -0.15 2.14; Zn 62: 1.24 1.82 -1.01; O 103: 1.17 2.82 0.53; O 105: -0.01 1.62 2.83; O 77: -0.09 -0.83 -3.20; O 120: -1.89 2.58 0.89; O 87: 2.43 0.04 2.31; Ga 37: -1.78 2.69 -0.92; Ga 47: -0.29 3.06 1.69; O 157: -2.81 0.18 2.10; O 84: -0.29 -3.29 -1.38; In 18: 0.49 -3.57 0.52; O 127: 2.67 1.52 -2.18; O 154: -2.52 -1.67 -2.29; O 117: 2.42 -2.95 -0.37; In 10: -0.89 1.24 -3.58; O 148: -0.19 -1.37 3.69", "about_this_form": ["The film doesn't go back once this defect is undone, so its changes include a lasting rearrangement."], "O": "atom 166", "is": "the most changed O within 4 Å", "neighbours_(and_how_many_O_each_metal_has)": "Ga at 1.93 Å (4 O), Zn at 1.96 Å (3 O), In at 2.13 Å (5 O), In at 2.48 Å (5 O)", "from_the_defect_Å": 2.03, "in_the_perfect_film": "Ga at 1.91 Å (4 O), Zn at 2.02 Å (4 O), In at 2.04 Å (5 O), In at 2.41 Å (6 O)", "moved_from_there_Å": 1.19, "initial-state_shift_in_r²SCAN_eV": 0.91, "of_which_the_change_from_the_perfect_film_eV": 0.74, "absorption_in_the_perfect_film": {"cross-section_in_Mb_at_every_0.5_eV_from_528_eV": {"r²SCAN, whole hole": "0.00 0.00 0.00 0.00 0.00 0.02 0.07 0.15 0.27 0.43 0.66 0.89 0.89 0.81 0.74 0.73 0.73 0.70 0.72 0.81 0.83 0.77 0.81 0.87 0.78 0.65 0.58 0.50 0.39 0.34 0.31 0.28 0.27 0.27 0.29 0.31 0.32 0.31 0.31 0.33 0.35", "r²SCAN, half a hole": "0.00 0.00 0.00 0.00 0.01 0.04 0.10 0.19 0.30 0.44 0.68 0.87 0.87 0.77 0.75 0.79 0.76 0.75 0.85 0.98 0.95 0.86 0.96 1.09 1.04 0.94 0.83 0.65 0.53 0.46 0.39 0.35 0.33 0.34 0.35 0.36 0.34 0.33 0.36 0.39 0.40", "LAK, whole hole": "0.00 0.00 0.00 0.00 0.00 0.02 0.08 0.17 0.28 0.44 0.68 0.87 0.84 0.78 0.73 0.72 0.71 0.68 0.73 0.81 0.79 0.73 0.78 0.82 0.72 0.61 0.56 0.49 0.39 0.34 0.31 0.28 0.26 0.26 0.28 0.30 0.31 0.30 0.30 0.33 0.35"}, "peaks_in_eV_(and_Mb)": {"r²SCAN, whole hole": "533.7 (0.92), 537.8 (0.84), 539.4 (0.87)", "r²SCAN, half a hole": "533.7 (0.89), 535.5 (0.79), 537.6 (0.99), 539.6 (1.10)", "LAK, whole hole": "533.6 (0.87), 537.6 (0.82), 539.4 (0.83)"}, "edge_eV": {"r²SCAN, whole hole": 531.92, "r²SCAN, half a hole": 531.77, "LAK, whole hole": 531.87}, "mean_energy_eV": {"r²SCAN, whole hole": 538.49, "r²SCAN, half a hole": 538.76, "LAK, whole hole": 538.46}}, "absorption_with_the_defect": {"cross-section_in_Mb_at_every_0.5_eV_from_528_eV": {"r²SCAN, whole hole": "0.00 0.00 0.00 0.00 0.00 0.00 0.02 0.06 0.20 0.51 0.81 0.99 1.04 1.01 0.94 0.91 0.85 0.75 0.72 0.77 0.79 0.79 0.71 0.56 0.47 0.42 0.41 0.42 0.42 0.37 0.32 0.32 0.32 0.29 0.26 0.25 0.27 0.31 0.35 0.36 0.37", "r²SCAN, half a hole": "0.00 0.00 0.00 0.00 0.00 0.01 0.04 0.11 0.29 0.52 0.75 0.91 1.01 1.02 0.96 0.95 0.93 0.89 0.91 0.98 1.08 1.10 0.92 0.74 0.61 0.57 0.57 0.57 0.52 0.43 0.40 0.41 0.37 0.32 0.29 0.30 0.34 0.38 0.39 0.39 0.39", "LAK, whole hole": "0.00 0.00 0.00 0.00 0.00 0.00 0.02 0.08 0.26 0.61 0.87 0.99 0.96 0.91 0.86 0.86 0.83 0.74 0.71 0.77 0.77 0.76 0.66 0.52 0.45 0.41 0.40 0.41 0.40 0.35 0.31 0.31 0.31 0.28 0.25 0.25 0.27 0.30 0.35 0.37 0.37"}, "peaks_in_eV_(and_Mb)": {"r²SCAN, whole hole": "534.0 (1.04), 537.8 (0.79)", "r²SCAN, half a hole": "534.3 (1.03), 538.3 (1.12)", "LAK, whole hole": "533.6 (0.99), 537.7 (0.78)"}, "edge_eV": {"r²SCAN, whole hole": 532.1, "r²SCAN, half a hole": 531.91, "LAK, whole hole": 531.97}, "mean_energy_eV": {"r²SCAN, whole hole": 538.25, "r²SCAN, half a hole": 538.48, "LAK, whole hole": 538.2}}, "change_from_the_perfect_film_eV": {"edge": {"r²SCAN, whole hole": 0.18, "r²SCAN, half a hole": 0.14, "LAK, whole hole": 0.1}, "mean energy": {"r²SCAN, whole hole": -0.25, "r²SCAN, half a hole": -0.28, "LAK, whole hole": -0.26}}, "run_times": ["r²SCAN ground state, with core levels and field gradients, in VASP, 2 runs (167 to 168 atoms): 440 to 695 s each on 16 vCPUs (AMD EPYC).", "r²SCAN single point with a core hole, and its absorption at that density, in VASP, 2 runs (167 to 168 atoms): 1,846 to 2,555 s each on 16 vCPUs (AMD EPYC, Intel Xeon).", "r²SCAN single point with half a core hole, and its absorption at that density, in VASP, 2 runs (167 to 168 atoms): 2,672 to 2,786 s each on 16 vCPUs (AMD EPYC).", "LAK single point with a core hole, and its absorption at that density, in VASP, 2 runs (167 to 168 atoms): 1,586 to 2,007 s each on 16 vCPUs (Intel Xeon).", "LAK ground state, with core levels and field gradients, in VASP, 2 runs (167 to 168 atoms): 636 to 710 s each on 16 vCPUs (Intel Xeon)."]}